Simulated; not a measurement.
{"formula": "CoInSn3", "space_group": "C2/m", "property": "Bader charges", "method": {"name": "r²SCAN, with Bader's analysis of the density", "program": "our DFT code", "known_error": "In our tests on over 100 crystals, our DFT code's and VASP's mean charges of an element differed by 0.01 e in the median, and by about 0.3 e at most, in perchlorates, where our DFT code's match a calculation with all the electrons."}, "notes": ["Sites are numbered by element in the order of the structure's list, and are given only where an element's atoms differ by 0.05 e or more.", "A Bader charge is not an oxidation state: in a salt it's usually smaller, and in an alloy it also counts how the atoms share the space.", "Our own script averages the atoms' charges, and gives any maximum of the density on a bond between two like atoms of a non-metal or metalloid to those atoms.", "Electrons between the atoms, as in an electride, count as an atom's unless the density has a maximum there.", "The values leave out spin–orbit coupling.", "The remaining notes are on the crystal's structure and ground state.", "r²SCAN puts the magnetic metals Cr, Fe and Co too low in energy beside many of their compounds, so one that has been made can seem unstable, most of all where that element is among its competing phases. r²SCAN puts grey tin, the reference for Sn, about 0.1 eV per atom too far below white tin, the metal (against the real difference in Mehl et al., arXiv:2010.07168). So a metal's formation energy can be about 0.1 eV too high for each Sn atom, as our fit to measured intermetallics also finds, with a wide scatter. That changes its energy above the hull only where elemental Sn is a competing phase."], "values": {"mean_charges_e": {"Co": -0.59, "In": 0.26, "Sn": 0.11}, "charges_of_unlike_sites_e": {"Sn1": 0.15, "Sn2": 0.09}, "mean_basin_volumes_Å3": {"Co": 15.1, "In": 22.3, "Sn": 24.7}}, "structure": {"cell": {"a": 10.523, "b": 8.216, "c": 6.549, "beta": 128.05}, "sites": [["Co", "4i", 0.2416, 0, 0.3735], ["In", "4i", 0.448, 0, 0.2358], ["Sn", "4i", 0.061, 0, 0.8426], ["Sn", "8j", 0.2364, 0.3045, 0.2707]], "relaxed_in": "r²SCAN", "starting_structure": "a calculated one from the Alexandria database"}, "ground_state": {"method": "r²SCAN", "program": "our DFT code", "energy_above_hull_meV_per_atom": 130, "magnetic_order": "none"}, "run_times": {"this_property": ["Our DFT code, r²SCAN single point with Bader charges (10 atoms, 384 k-points): 20 s on 16 vCPUs (AMD EPYC)."]}}